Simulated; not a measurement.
{"formula": "RbYSiO4", "space_group": "P2_1/m", "property": "effective masses", "method": {"name": "r²SCAN without spin–orbit coupling or phonons, as the bare bands' conductivity masses, averaged over each edge's carriers at 300 K", "program": "The DFT code and BoltzTraP2 26.3.1", "known_error": "We have no test on bands as narrow as its holes', whose masses depend strongly on the functional, and whose real carriers often hop as small polarons, while in our tests the electrons' masses of 12 semiconductors were 8% off HSE06's."}, "notes": ["A carrier's mass is the harmonic mean over directions.", "The distance to the next band is the least at one k-point, among the states within 0.1 eV of the edge.", "Values are capped at 50 mₑ. A heavier mass is only rough, and the interpolation's noise can make it far too light.", "The remaining notes are on the crystal's structure and ground state.", "The gap in r²SCAN is typically 20 to 30% too narrow, by our tests."], "structure": {"cell": {"a": 5.554, "b": 5.612, "c": 7.566, "beta": 107.43}, "sites": [["Rb", "2e", 0.1962, 0.25, 0.4318], ["Y", "2e", 0.2803, 0.25, 0.9571], ["Si", "2e", 0.7384, 0.25, 0.8405], ["O", "2e", 0.9188, 0.25, 0.7077], ["O", "2e", 0.9291, 0.25, 0.0523], ["O", "4f", 0.4556, 0.5237, 0.1795]], "relaxed_in": "r²SCAN", "starting_structure": "a calculated one from the Alexandria database"}, "values": {"electron_mass_mₑ": 0.53, "electron_masses_by_direction_mₑ": {"along b": 0.47, "at 6° from [10−1]": 0.53, "at 23° from the normal to the bc plane": 0.59}, "electron_density_of_states_mass_mₑ": 0.52, "effective_density_of_conduction_states_at_300_K_per_cm3": 9.4e+18, "conduction_bottom_at": "Γ", "distance_to_the_next_conduction_band_eV": 0.91, "hole_mass_mₑ": 3.9, "hole_masses_by_direction_mₑ": {"along b": 1.6, "along a": 8.0, "normal to the ab plane": "over 50"}, "hole_density_of_states_mass_mₑ": 6.1, "effective_density_of_valence_states_at_300_K_per_cm3": 3.8e+20, "valence_top_at": "Γ", "distance_to_the_next_valence_band_eV": 0.12}, "ground_state": {"method": "r²SCAN", "program": "dft", "energy_above_hull_meV_per_atom": 29, "magnetic_order": "none"}, "notes_on_the_results": {"notes": ["Holes, whose edge lies at Γ: 1.59 mₑ along b, 8.00 along a and 160 normal to the ab plane, with a harmonic mean of 3.94. Their density-of-states mass, with all bands and valleys, is 6.13 mₑ. At the edge's own wavevector, the next band lies 0.40 eV lower. Among the states within 0.1 eV of the edge, that vertical distance falls to about 0.12 eV."]}, "run_times": {"this_property": ["r²SCAN single point with band energies, 5 runs (14 atoms, 48 k-points): from 4 s (bands at 78 k-points) to 12 s (bands at 320 k-points) on 16 vCPUs, summing to 38 s.", "BoltzTraP2, band interpolation and Boltzmann transport (14 atoms, 5 bands, 404 irreducible k-points): 8 s on 4 vCPUs (AMD EPYC).", "Together these used 11 vCPU-minutes."]}}